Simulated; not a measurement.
{"formula": "K2Mo3As4O20", "space_group": "C2/c", "property": "Bader charges", "method": {"name": "r²SCAN, with Bader's analysis of the density", "program": "our DFT code", "known_error": "In our tests on over 100 crystals, our DFT code's and VASP's mean charges of an element differed by 0.01 e in the median, and by about 0.3 e at most, in perchlorates, where our DFT code's match a calculation with all the electrons."}, "notes": ["Sites are numbered by element in the order of the structure's list, and are given only where an element's atoms differ by 0.05 e or more.", "A Bader charge is not an oxidation state: in a salt it's usually smaller, and in an alloy it also counts how the atoms share the space.", "Our own script averages the atoms' charges, and gives any maximum of the density on a bond between two like atoms of a non-metal or metalloid to those atoms.", "The remaining notes are on the crystal's structure and ground state.", "In a wide-gap oxide of Ti, V, Nb, Ta, Mo or W, the gap in r²SCAN is typically 0 to 15% below the measured edge of absorption, by our tests."], "values": {"mean_charges_e": {"K": 0.91, "Mo": 2.81, "As": 2.85, "O": -1.08}, "charges_of_unlike_sites_e": {"O1": -0.82, "O2": -1.22, "O3": -0.8, "O4": -1.2, "O5": -0.81, "O6": -1.18, "O7": -1.2, "O8": -1.21, "O9": -1.18, "O10": -1.2}, "mean_basin_volumes_Å3": {"K": 20.3, "Mo": 9.2, "As": 7.7, "O": 16.3}}, "structure": {"cell": {"a": 17.553, "b": 8.928, "c": 12.042, "beta": 112.94}, "sites": [["K", "8f", 0.0974, 0.25, 0.1041], ["Mo", "4e", 0, 0.9249, 0.25], ["Mo", "8f", 0.1674, 0.4982, 0.8609], ["As", "8f", 0.1407, 0.1524, 0.4611], ["As", "8f", 0.1814, 0.1563, 0.7321], ["O", "8f", 0.0337, 0.1944, 0.8686], ["O", "8f", 0.042, 0.1155, 0.3756], ["O", "8f", 0.0796, 0.4905, 0.2351], ["O", "8f", 0.1092, 0.0322, 0.7361], ["O", "8f", 0.1337, 0.4623, 0.9719], ["O", "8f", 0.1382, 0.2436, 0.5911], ["O", "8f", 0.1786, 0.2769, 0.3903], ["O", "8f", 0.2005, 0.0028, 0.5115], ["O", "8f", 0.2003, 0.2913, 0.8362], ["O", "8f", 0.2314, 0.4319, 0.244]], "relaxed_in": "r²SCAN", "starting_structure": "a measured one from the Crystallography Open Database"}, "ground_state": {"method": "r²SCAN", "program": "our DFT code", "energy_above_hull_meV_per_atom": 7, "magnetic_order": "none"}, "notes_on_the_results": {"notes": ["The basins leave out 2% of the cell, where the density is under 0.001 electrons per bohr³."]}, "run_times": {"this_property": ["Our DFT code, r²SCAN single point with Bader charges (58 atoms, 60 k-points): 34 s on 16 vCPUs (AMD EPYC)."]}}